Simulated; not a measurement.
{"formula": "Ba6AuP2I3", "space_group": "C2/m", "property": "Bader charges", "method": {"name": "r²SCAN+rVV10, with Bader's analysis of the density", "program": "our DFT code", "known_error": "In our tests on over 100 crystals, our DFT code's and VASP's mean charges of an element differed by 0.01 e in the median, and by about 0.3 e at most, in perchlorates, where our DFT code's match a calculation with all the electrons."}, "notes": ["A Bader charge is not an oxidation state: in a salt it's usually smaller, and in an alloy it also counts how the atoms share the space.", "Our own script averages the atoms' charges, and gives any maximum of the density on a bond between two like atoms of a non-metal or metalloid to those atoms.", "Electrons between the atoms, as in an electride, count as an atom's unless the density has a maximum there.", "The values leave out spin–orbit coupling.", "The remaining notes are on the crystal's structure and ground state.", "r²SCAN+rVV10 can give a metal moments that are too large, or that the real one lacks, and can choose the wrong order."], "caution": "The crystal's structure or ground state is in some doubt; see the notes after the results.", "structure": {"cell": {"a": 8.309, "b": 13.984, "c": 8.741, "beta": 108.24}, "sites": [["Ba", "4i", 0.2796, 0, 0.7939], ["Ba", "8j", 0.2397, 0.1684, 0.2053], ["Au", "2a", 0, 0, 0], ["P", "4g", 0, 0.3294, 0], ["I", "2d", 0, 0.5, 0.5], ["I", "4h", 0, 0.1676, 0.5]], "relaxed_in": "r²SCAN+rVV10", "starting_structure": "a calculated one from the Alexandria database"}, "values": {"mean_charges_e": {"Ba": 1.33, "Au": -1.63, "P": -1.91, "I": -0.84}, "mean_basin_volumes_Å3": {"Ba": 30.4, "Au": 48.9, "P": 44.1, "I": 54.2}}, "ground_state": {"method": "r²SCAN+rVV10", "program": "our DFT code", "energy_above_hull_meV_per_atom": 40, "magnetic_order": "ferromagnetic", "kind_of_order_is_decided_in_this_method": false}, "notes_on_the_results": {"notes": ["The remaining notes are on the crystal's structure and ground state.", "The magnetic order is undecided, since a rougher run with opposed spins, which are slight within the atomic spheres, ended near or below parallel spins and wasn't followed up.", "The ground state's bands, in r²SCAN+rVV10, touch or overlap only slightly, and that functional can close a real gap.", "Spin–orbit coupling takes the ground state's density of states at the Fermi level from 0.16 to 0.12 per eV per atom."]}, "run_times": {"this_property": ["Our DFT code, r²SCAN+rVV10 single point with Bader charges (12 atoms, 192 k-points, spin-polarised): 2.4 min on 16 vCPUs (Intel Xeon)."]}}